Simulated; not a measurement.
{"formula": "BaZn11", "space_group": "I4_1/amd", "property": "electric field gradients and quadrupole couplings", "method": {"name": "r²SCAN", "program": "dft", "known_error": "In our tests on 74 crystals, 83 quadrupole couplings of various elements lay typically 10% from the measured ones, and within 25% four times in five, though small ones can be far off."}, "notes": ["The gradients are for atoms at rest. Vzz is the tensor's principal value of largest size. A coupling is the size of eQVzz/h, for the isotope's tabulated quadrupole moment Q (Stone, IAEA, INDC(NDS)-0833, 2021). A site's number counts its element's sites in the structure's order."], "caution": "Some of these results are doubtful; see the notes after them.", "structure": {"origin_choice": 2, "cell": {"a": 10.703, "c": 6.905}, "sites": [["Ba", "4a", 0, 0.75, 0.125], ["Zn", "4b", 0, 0.25, 0.375], ["Zn", "8d", 0, 0, 0.5], ["Zn", "32i", 0.1243, 0.0427, 0.1854]], "relaxed_in": "r²SCAN", "starting_structure": "a calculated one from the Alexandria database"}, "values": {"sites": {"Ba": {"Vzz_1e21_V_per_m2": -0.83, "asymmetry": 0.0, "isotope": "137Ba", "quadrupole_coupling_size_MHz": 4.73, "highest_NQR_line_MHz": 2.36}, "Zn1": {"Vzz_1e21_V_per_m2": 0.36, "asymmetry": 0.0, "Vzz_axis": "along c", "isotope": "67Zn", "quadrupole_coupling_size_MHz": 1.06, "highest_NQR_line_MHz": 0.317}, "Zn2": {"Vzz_1e21_V_per_m2": 3.34, "asymmetry": 0.36, "Vzz_axis": "towards a neighbouring Zn", "isotope": "67Zn", "quadrupole_coupling_size_MHz": 9.86, "highest_NQR_line_MHz": 2.89}, "Zn3": {"Vzz_1e21_V_per_m2": -2.15, "asymmetry": 0.34, "Vzz_axis": "towards a neighbouring Zn", "isotope": "67Zn", "quadrupole_coupling_size_MHz": 6.34, "highest_NQR_line_MHz": 1.86}}}, "ground_state": {"method": "r²SCAN", "program": "dft", "energy_above_hull_meV_per_atom": 29, "magnetic_order": "none"}, "notes_on_the_results": {"notes": ["At Ba, a coarser mesh of k-points may change the gradient by up to a quarter, or by 0.04 × 10²¹ V/m² where it is small."]}, "run_times": {"this_property": ["r²SCAN single point with electric field gradients, 2 runs (24 atoms): 16 s (256 k-points) and 40 s (500 k-points) on 16 vCPUs (Intel Xeon)."]}}